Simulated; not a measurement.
{"formula": "ZnVAsO6", "space_group": "P-31c", "property": "spin–orbit splittings at the band edges", "method": {"name": "r²SCAN with spin–orbit coupling", "program": "dft", "known_error": "In our tests on 11 semiconductors with no atom heavier than tellurium, r²SCAN's split-off energies were typically 5% under the measured ones (in Carrier and Wei, arXiv:cond-mat/0403409), while its gaps are usually too narrow, and its spin splittings have had only one test against measurement (Sakano et al., arXiv:1205.3005)."}, "notes": ["The bands, and so the gap, were made self-consistent with spin–orbit coupling, with no atom moved.", "The crystal has an inversion, which with time reversal keeps every level twofold, so no band's spins are split.", "Coordinates of k are in the reciprocal axes of the conventional cell.", "The remaining notes are on the crystal's structure and ground state.", "The gap in r²SCAN is typically 20 to 30% too narrow, by our tests."], "structure": {"cell": {"a": 4.841, "c": 8.911}, "sites": [["Zn", "2b", 0, 0, 0], ["V", "2c", "1/3", "2/3", 0.25], ["As", "2d", "2/3", "1/3", 0.25], ["O", "12i", 0.0069, 0.3661, 0.6368]], "relaxed_in": "r²SCAN", "starting_structure": "a calculated one from the Alexandria database"}, "values": {"r²SCAN_gap_without_the_coupling_eV": 1.64, "r²SCAN_gap_with_the_coupling_eV": 1.64, "valence_top_at": "near k = (0.3, 0, 0)", "conduction_bottom_at": "Γ", "valence_spin_splitting_meV": 0, "valence_spin_splitting_coefficient_α_eV_Å": 0, "conduction_spin_splitting_meV": 0, "conduction_spin_splitting_coefficient_α_eV_Å": 0}, "ground_state": {"method": "r²SCAN", "program": "dft", "energy_above_hull_meV_per_atom": 81, "magnetic_order": "none"}, "notes_on_the_results": {"notes": ["Without the coupling, neither edge is a threefold level that lies clear of the other bands, so no split-off energy is given."]}, "run_times": {"this_property": ["r²SCAN+SOC single point with band energies (18 atoms, 75 k-points, with a search for the band edges): 2.1 min on 16 vCPUs (AMD EPYC)."]}}